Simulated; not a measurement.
{"formula": "W2Be17", "space_group": "R-3m", "property": "plasma frequency and Fermi velocity", "method": {"name": "r²SCAN", "program": "The DFT code and BoltzTraP2 26.3.1", "known_error": "In our tests on 28 metals, its plasma frequencies missed the measured ones by 13% in the median and were mostly too high, most of all in the magnets Fe and FeSn, at 1.7 and 2.6 times the measured."}, "notes": ["BoltzTraP2 interpolated the bands from 396 irreducible k-points. The sums over the Fermi surface are at 300 K, without spin–orbit coupling. The plasma frequency is Drude's, unscreened. All electrons are taken to have one mean free path λ, which isn't calculated. Correlations that make electrons heavier are left out."], "values": {"plasma_frequency_eV": 3.97, "rms_fermi_velocity_1e5_m_per_s": 4.41, "resistivity_times_mean_free_path_1e-16_ohm_m2": 15.5, "lowest_plasma_frequency_eV": 3.87, "highest_plasma_frequency_eV": 4.16, "resistivity_times_mean_free_path_along_best_axis_1e-16_ohm_m2": 14.8, "resistivity_times_mean_free_path_along_worst_axis_1e-16_ohm_m2": 15.9}, "structure": {"cell": {"a": 7.272, "c": 10.536}, "sites": [["W", "6c", 0, 0, 0.3405], ["Be", "6c", 0, 0, 0.1006], ["Be", "9d", 0.5, 0, 0.5], ["Be", "18f", 0.3013, 0, 0], ["Be", "18h", 0.163, 0.837, 0.487]], "relaxed_in": "r²SCAN", "starting_structure": "a calculated one from the Alexandria database"}, "ground_state": {"method": "r²SCAN", "program": "dft", "energy_above_hull_meV_per_atom": 26, "magnetic_order": "none"}, "notes_on_the_results": {"notes": ["The plasma frequency is 3.87 eV in the ab plane and 4.16 along c, with a root mean square of 3.97. On their own k-mesh, these sums have 0.26 states per eV and atom at the Fermi level.", "The resistivity times λ is 15.9 × 10⁻¹⁶ Ω m² in the ab plane and 14.8 along c, with a harmonic mean of 15.5."]}, "run_times": {"this_property": ["r²SCAN single point with band energies, 5 runs (19 atoms, 7×7×7 k-mesh): from 7 s (bands at 396 k-points) to 14 s (bands at 170 k-points) on 16 vCPUs, summing to 48 s.", "BoltzTraP2, band interpolation and Boltzmann transport, 3 runs (19 atoms, 6 bands): from 3 s (58 irreducible k-points) to 5 s (396 irreducible k-points) on 4 vCPUs (AMD EPYC), summing to 12 s.", "Together these used 14 vCPU-minutes."]}}